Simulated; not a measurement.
{"formula": "Ce2Np2N7", "space_group": "Fd-3m", "property": "refractive index and optical absorption", "method": {"name": "r²SCAN by independent particles, moved to HSE06's gap, without excitons, local fields, phonons or spin–orbit coupling", "program": "dft", "known_error": "In our test on PbTe, whose gap spin–orbit coupling nearly closes, this method falsely made it a solar cell of 28% efficiency."}, "notes": ["Spin–orbit coupling, which is left out, splits a partly filled f shell, and may change the gap and this spectrum markedly.", "The onsets share the error of HSE06's gap. We have no test on such magnets, and in our tests on four magnetic dioxides of actinides HSE06 missed the measured gap by 0.3 eV on average.", "The remaining notes are on the crystal's structure and ground state.", "A partly filled 5f shell has several states in r²SCAN, and a calculation can end in one that is up to 0.1 eV per atom above the lowest, with another gap and another ranking of the magnetic orders.", "The ground state's moments on neptunium are the spins alone, without the orbital moments that spin–orbit coupling brings. The real moments on neptunium, and their order, may be quite different, or they may vanish.", "r²SCAN puts the filled 5f levels of neptunium too high and the empty ones too low, so the real gap may be much wider than r²SCAN's.", "The ground state's two gaps alone don't show whether spin–orbit coupling has inverted the bands.", "With spin–orbit coupling a gap in r²SCAN is usually too narrow, unless the bands are inverted, so it needn't be nearer the real one than the gap without.", "r²SCAN can choose the wrong magnetic order, or give one to a crystal that really has none."], "caution": "Some of these results are doubtful; see the notes after them.", "structure": {"origin_choice": 2, "cell": {"a": 10.711}, "sites": [["Ce", "16c", 0, 0, 0], ["Np", "16d", 0.5, 0.5, 0.5], ["N", "8a", 0.125, 0.125, 0.125], ["N", "48f", 0.4133, 0.125, 0.125]], "relaxed_in": "r²SCAN", "starting_structure": "a calculated one from the Alexandria database"}, "values": {"refractive_index_at_long_wavelengths": 3.25, "electronic_permittivity": 10.6, "refractive_index_at_589_nm": 3.83, "abbe_number": null, "onset_of_direct_absorption_at_1_per_μm_eV": 2.01, "onset_above_band_gap_eV": 0.39, "onset_of_direct_absorption_at_10_per_μm_eV": 2.63, "direct_absorption_at_589_nm_per_μm": 3.8, "efficiency_of_an_ideal_solar_cell_0.5_μm_thick_by_direct_absorption_percent": 17.8}, "ground_state": {"method": "r²SCAN", "program": "dft", "energy_above_hull_meV_per_atom": 11, "magnetic_order": "ferromagnetic"}, "notes_on_the_results": {"notes": ["Spin–orbit coupling takes much of r²SCAN's gap, so this spectrum, which lacks it, may be far from the real one.", "Every transition is moved up by 1.29 eV, which makes the least direct gap 1.87 eV, as in HSE06. The band gap in HSE06 is 1.63 eV, and without a phonon or the flip of a spin nothing is absorbed between the two.", "The transition across r²SCAN's least direct gap, at X, is forbidden or nearly so: its Kane energy 2|p|²/m is under 0.01 eV. The first transition at that point whose mean Kane energy is 1 eV or more lies 2.01 eV higher.", "Some polarisation reaches 1 per μm at 1.96 eV, and at 2.10 eV all of them do, a spread of 0.15 eV.", "Up to 9 eV, the mean ε₂, smoothed by 0.1 eV, has peaks of 1.4 at 2.2 eV, 16 at 3.4 eV and 10 at 6.8 eV.", "Light of 589 nm lies above the direct gap, so the index there is the real part of a complex one, which we haven't tested and which can change fast with the wavelength. The mean index rises by 0.5868 from 656 to 486 nm, for an Abbe number of 4.8, which doesn't count, since the crystal absorbs at or near those wavelengths.", "Sunlight (AM1.5G) offers 24.7 mA/cm² above the band gap of 1.63 eV, of which a film 500 nm thick on a mirror, with no reflection at its front, absorbs 14.7 by direct transitions. With only the radiative loss of a perfect absorber with that gap, a film's efficiency would be 17.8%. That is as uncertain as the absorption near the edge.", "The shift exceeds the gap that it corrects, so the strength of the absorption near the edge is uncertain. Where that absorption is strong, the index is uncertain too, even at long wavelengths. In a magnet one shift for all transitions is crude, and those within an ion's own shell, which colour many such crystals, are missing. Its magnetic order, with its orbitals, has less symmetry than the given structure, and so adds to any difference between polarisations. Domains, or warmth, would average that part out. With Np, spin–orbit coupling could lower the edge by anything from almost nothing to about 1.2 eV, and no value from this spectrum is corrected for that. If p, d or f levels of Np form a band edge, spin–orbit coupling mixes them, which can brighten a weak or forbidden transition, though not one that parity forbids, and can shrink the spread between polarisations. r²SCAN misplaces the f levels of Ce and Np, so the transitions from or to them are unreliable.", "The order of its spins splits polarisations that the given structure makes alike, so the spread of the onsets is unsure, and the birefringence may owe something to that order.", "The remaining notes are on the crystal's structure and ground state.", "In its magnetic order, a distortion strains the crystal by up to 0.6% and shifts atoms by up to 0.03 Å, which is averaged out in the structure that is given."]}, "run_times": {"this_property": ["HSE06 single point with band energies, 2 runs (22 atoms, 3×3×3 k-mesh, bands at 6 k-points, spin-polarised): 5.3 to 9.4 min each on 16 vCPUs.", "PBEsol+U single point, 2 runs (22 atoms, 2×2×2 k-mesh, spin-polarised): 23 to 41 s each on 4 vCPUs.", "PBEsol+U search for the lowest filling of the orbitals (22 atoms, 2×2×2 k-mesh, spin-polarised, light settings): 64 s on 4 vCPUs (AMD EPYC).", "r²SCAN single point with independent-particle optics, 2 runs (22 atoms, 5×5×5 k-mesh, spin-polarised): 49 s (1 k-point for the optics, 125 empty bands) and 13 min (162 empty bands, k·p interpolation between the k-points) on 16 vCPUs (AMD EPYC).", "Together these used 7.6 vCPU-hours."]}}